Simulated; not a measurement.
{"material": "Au(111) on WO₂(111) (tugarinovite structure)", "family": "metal films on metallic oxides", "design": {"metal": "Au(111)", "substrate": "WO2(111)"}, "interface": "Au(111) on WO₂(111) (tugarinovite structure)", "metal_structure": "fcc", "model": "A clean film on a clean face, at 0 K. It is strained to a common cell with at least six of its atoms to a layer, and never to a smaller one or a multiple of that, even where the two lattices match, so it usually meets the face at many different sites. The work of adhesion is the work to part them, or twice the metal's surface energy if that is less. The contact angle follows from it by the Young–Dupré equation.", "method": "r²SCAN+rVV10 with PAW at 450 eV, in the DFT code. The learned potential PET-MAD searched for the face's reconstruction and the film's placing, and DFT relaxed the lowest that it found, with the ceramic's lower half held and the film's outer layers rigid. There is no dipole correction. Each material's crystal and surface energy, and an insulator's band edges, were calculated once beforehand, and aren't among this design's timed runs.", "check_against_measurements": {"summary": "No measurement of wetting was found for these crystals, so the values are unchecked. On insulating oxides and halides, the same method's changes were 0.73 J/m² off, against 0.84 for predicting none.", "properties": {}}, "known_limit": "The work to part is the strained film's, while the metal's surface energy is the unstrained one. The contact angle, the cap on the work of adhesion and any interface energy therefore mix the two, and may be biased where the strain changes the film's area by over 5%, as it does in this cell. The size of that bias wasn't calculated. There is no Hubbard U, and no spin unless the metal is a magnet, so the oxide's metal ions at the cut face may be poorly described.", "work_of_adhesion_J_per_m2": 1.39, "work_to_part_J_per_m2": 1.39, "work_to_part_before_sides_relax_J_per_m2": 1.96, "work_to_part_by_PET_MAD_J_per_m2": 0.87, "given_back_as_sides_relax_J_per_m2": {"film": 0.21, "ceramic": 0.37}, "contact_angle_degrees": 82, "metal_surface_energy_J_per_m2": 1.22, "ceramic_surface_energy_mean_of_both_faces_J_per_m2": 2.12, "first_layer_above_highest_ceramic_atom_angstrom": 2.25, "first_layer_to_nearest_ceramic_atom": {"Au–O": {"least_angstrom": 2.56, "mean_angstrom": 2.91, "film_atoms": 8, "film_atoms_near_the_least": 4, "near_means_within_angstrom": 0.35}, "Au–W": {"least_angstrom": 2.8, "mean_angstrom": 3.2, "film_atoms": 8, "film_atoms_near_the_least": 4, "near_means_within_angstrom": 0.35}}, "in_the_top_angstrom_of_a_cell_of_the_bare_face": "4 O and 4 W", "area_angstrom2": 54.8, "film_principal_strains": [-0.0242, -0.0351], "angle_as_laid_between_film_shortest_in_plane_bond_and_face_shortest_repeat_degrees": 19.3, "k_mesh": [4, 4, 1], "crystals": ["WO₂ is indexed in P21/c, with a = 5.550 Å, b = 4.898 Å, c = 5.660 Å, β = 120.7°, as DFT relaxed it. It started from the Crystallography Open Database's entry 1548686, which PET-MAD relaxed first."], "structure_relaxed_by_PET_MAD": {"cell_angstrom": [[4.809, -5.628, 0.0], [4.935, 5.628, 0.0], [0.0, 0.0, 29.233]], "elements": ["O", "O", "O", "O", "W", "W", "W", "W", "O", "O", "O", "O", "O", "O", "O", "O", "W", "W", "W", "W", "O", "O", "O", "O", "O", "O", "O", "O", "W", "W", "W", "W", "O", "O", "O", "O", "O", "O", "O", "O", "W", "W", "W", "W", "O", "O", "O", "O", "Au", "Au", "Au", "Au", "Au", "Au", "Au", "Au", "Au", "Au", "Au", "Au", "Au", "Au", "Au", "Au", "Au", "Au", "Au", "Au", "Au", "Au", "Au", "Au", "Au", "Au", "Au", "Au", "Au", "Au", "Au", "Au"], "positions_angstrom": [[8.43, -0.699, 5.549], [3.389, -3.56, 5.564], [3.521, 2.127, 5.54], [3.635, -0.738, 5.5], [7.28, 0.528, 6.347], [4.581, -2.33, 6.296], [4.653, 3.402, 6.317], [2.529, 0.549, 6.277], [5.902, 1.89, 6.783], [6.012, -0.975, 6.818], [1.217, -0.932, 6.73], [5.84, -3.805, 6.776], [3.616, -1.861, 7.881], [3.498, 0.993, 7.881], [8.269, 0.96, 7.936], [3.657, 3.821, 7.915], [2.306, -0.548, 8.442], [4.844, 2.312, 8.478], [4.74, -3.424, 8.479], [7.073, -0.562, 8.521], [1.027, 0.608, 9.221], [6.224, 3.53, 9.251], [5.995, -2.226, 9.259], [5.734, 0.668, 9.335], [3.766, 2.283, 10.241], [8.148, -0.567, 10.262], [3.309, -0.572, 10.256], [3.691, -3.403, 10.246], [7.157, -2.222, 11.091], [4.646, -5.052, 11.074], [4.681, 0.612, 11.106], [2.331, -2.22, 11.094], [5.79, -0.945, 11.598], [6.036, -3.777, 11.58], [6.093, 1.882, 11.6], [0.945, -0.965, 11.597], [8.488, 1.003, 12.656], [3.394, -1.808, 12.697], [8.249, -1.809, 12.684], [3.6, 1.018, 12.7], [7.111, 2.292, 13.338], [4.797, -0.498, 13.353], [4.864, 5.106, 13.323], [7.017, -3.329, 13.339], [5.866, 3.546, 13.89], [6.074, 0.734, 13.885], [1.18, 0.734, 13.874], [5.786, -2.074, 13.902], [3.571, -0.405, 15.868], [5.881, -4.627, 16.497], [3.406, -3.227, 15.853], [5.946, 1.002, 16.499], [3.464, 2.406, 15.838], [5.932, -1.817, 16.509], [5.993, 3.809, 16.502], [8.449, -0.409, 15.838], [4.312, -1.823, 18.807], [1.93, -0.414, 18.842], [4.282, -4.634, 18.81], [6.802, -0.414, 18.845], [4.346, 0.994, 18.81], [6.766, -3.23, 18.854], [6.828, 2.399, 18.854], [4.376, 3.805, 18.803], [5.123, -3.208, 21.365], [2.702, -1.801, 21.365], [0.282, -0.394, 21.365], [7.574, -1.801, 21.365], [5.154, -0.394, 21.365], [2.734, 1.013, 21.365], [7.606, 1.013, 21.365], [5.186, 2.42, 21.365], [3.53, -0.394, 23.733], [5.919, -4.615, 23.733], [3.499, -3.208, 23.733], [5.982, 1.013, 23.733], [3.562, 2.42, 23.733], [5.95, -1.801, 23.733], [6.014, 3.827, 23.733], [8.402, -0.394, 23.733]]}, "structure_relaxed_by_DFT": {"cell_angstrom": [[4.809, -5.628, 0.0], [4.935, 5.628, 0.0], [0.0, 0.0, 29.233]], "elements": ["O", "O", "O", "O", "W", "W", "W", "W", "O", "O", "O", "O", "O", "O", "O", "O", "W", "W", "W", "W", "O", "O", "O", "O", "O", "O", "O", "O", "W", "W", "W", "W", "O", "O", "O", "O", "O", "O", "O", "O", "W", "W", "W", "W", "O", "O", "O", "O", "Au", "Au", "Au", "Au", "Au", "Au", "Au", "Au", "Au", "Au", "Au", "Au", "Au", "Au", "Au", "Au", "Au", "Au", "Au", "Au", "Au", "Au", "Au", "Au", "Au", "Au", "Au", "Au", "Au", "Au", "Au", "Au"], "positions_angstrom": [[8.43, -0.699, 5.549], [3.389, -3.56, 5.564], [3.521, 2.127, 5.54], [3.635, -0.738, 5.5], [7.28, 0.528, 6.347], [4.581, -2.33, 6.296], [4.653, 3.402, 6.317], [2.529, 0.549, 6.277], [5.902, 1.89, 6.783], [6.012, -0.975, 6.818], [1.217, -0.932, 6.73], [5.84, -3.805, 6.776], [3.616, -1.861, 7.881], [3.498, 0.993, 7.881], [8.269, 0.96, 7.936], [3.657, 3.821, 7.915], [2.306, -0.548, 8.442], [4.844, 2.312, 8.478], [4.74, -3.424, 8.479], [7.073, -0.562, 8.521], [1.027, 0.608, 9.221], [6.224, 3.53, 9.251], [5.995, -2.226, 9.259], [5.734, 0.668, 9.335], [3.765, 2.295, 10.252], [8.146, -0.547, 10.275], [3.308, -0.55, 10.264], [3.688, -3.378, 10.253], [7.151, -2.2, 11.078], [4.647, -5.027, 11.06], [4.684, 0.635, 11.095], [2.327, -2.196, 11.079], [5.786, -0.934, 11.614], [6.032, -3.763, 11.598], [6.096, 1.892, 11.617], [0.943, -0.949, 11.611], [8.502, 1.029, 12.654], [3.377, -1.788, 12.694], [8.228, -1.785, 12.685], [3.615, 1.039, 12.696], [7.118, 2.31, 13.328], [4.788, -0.479, 13.344], [4.853, 5.127, 13.311], [7.024, -3.31, 13.332], [5.837, 3.519, 13.88], [6.096, 0.706, 13.884], [1.204, 0.709, 13.872], [5.753, -2.103, 13.892], [3.561, -0.454, 15.866], [5.904, -4.671, 16.428], [3.455, -3.273, 15.839], [5.966, 0.957, 16.433], [3.516, 2.36, 15.828], [5.961, -1.862, 16.441], [6.02, 3.765, 16.433], [8.436, -0.454, 15.843], [4.262, -1.846, 18.7], [1.877, -0.436, 18.784], [4.234, -4.655, 18.706], [6.75, -0.436, 18.787], [4.297, 0.974, 18.708], [6.708, -3.254, 18.794], [6.772, 2.376, 18.792], [4.325, 3.781, 18.696], [5.127, -3.224, 21.216], [2.707, -1.817, 21.216], [0.287, -0.41, 21.216], [7.579, -1.817, 21.216], [5.159, -0.41, 21.216], [2.739, 0.997, 21.216], [7.611, 0.997, 21.216], [5.191, 2.404, 21.216], [3.535, -0.41, 23.583], [5.924, -4.631, 23.583], [3.503, -3.224, 23.583], [5.987, 0.997, 23.583], [3.567, 2.404, 23.583], [5.955, -1.817, 23.583], [6.019, 3.811, 23.583], [8.407, -0.41, 23.583]]}, "run_times": ["search of a film's placings with PET-MAD (80 atoms): 56 s on 16 vCPUs (Intel Xeon).", "r²SCAN+rVV10 relaxation of a slab, 5 runs (32 to 80 atoms): 94 to 280 s each on 16 vCPUs (AMD EPYC)."]}